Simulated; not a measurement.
{"formula": "TlAgV2O6", "space_group": "C2/c", "property": "elastic stiffness", "method": {"name": "r²SCAN, from the stresses under strains of about 1% with the atoms relaxed, at 0 K", "program": "dft", "known_error": "In our tests of r²SCAN on semiconductors and insulators without moments, the bulk modulus was typically 6% from the measured one (167 crystals), and the shear modulus 4%, mostly too high (57)."}, "notes": ["The constants are the independent ones, in Voigt's notation, with x along a and y in the plane of a and b.", "The first three moduli are a polycrystal's, as Hill's means of Reuss's and Voigt's bounds, and they give the sound speeds and the Debye temperature. The hydrostatic bulk modulus is a single crystal's, in the limit of zero pressure. The minimum conductivity is Cahill's estimate of what vibrations alone would carry in the same solid fully disordered, at high temperature, and isn't the crystal's.", "An elastically stable crystal can still have unstable vibrations.", "The values leave out spin–orbit coupling.", "The remaining notes are on the crystal's structure and ground state.", "r²SCAN puts Cu's and Ag's filled d levels too high, so such a compound's gap is typically 0.8 to 1.5 eV too narrow, and can close."], "structure": {"cell": {"a": 10.743, "b": 10.184, "c": 5.839, "beta": 103.48}, "sites": [["Tl", "4e", 0, 0.2142, 0.25], ["Ag", "4e", 0, 0.6063, 0.25], ["V", "8f", 0.2139, 0.0822, 0.7834], ["O", "8f", 0.127, 0.4234, 0.1501], ["O", "8f", 0.1553, 0.0115, 0.0198], ["O", "8f", 0.1628, 0.2339, 0.7308]], "relaxed_in": "r²SCAN", "starting_structure": "a measured one from the Crystallography Open Database"}, "values": {"bulk_modulus_GPa": 45.0, "shear_modulus_GPa": 13.7, "young_modulus_GPa": 37.3, "poisson_ratio": 0.36, "elastically_stable": true, "elastic_constants_GPa": {"C11": 59.2, "C12": 37.9, "C13": 37.0, "C22": 51.2, "C23": 30.2, "C33": 100, "C44": 10.4, "C55": 11.9, "C66": 17.3, "C15": 2.4, "C25": 2.8, "C35": 2.7, "C46": -2.5}, "density_g_per_cm3": 5.45, "hydrostatic_bulk_modulus_GPa": 43.3, "bulk_modulus_bounds_GPa": [43.3, 46.8], "shear_modulus_bounds_GPa": [12.5, 15.0], "universal_anisotropy_index": 1.1, "bulk_over_shear_modulus": 3.29, "young_moduli_along_x_y_z_GPa": [28.5, 26.3, 75.5], "linear_compressibilities_along_x_y_z_per_TPa": [6.57, 12.7, 3.87], "longitudinal_sound_speed_km_per_s": 3.41, "transverse_sound_speed_km_per_s": 1.59, "mean_sound_speed_km_per_s": 1.79, "debye_temperature_K": 213, "minimum_lattice_thermal_conductivity_W_per_m_K": 0.59}, "ground_state": {"method": "r²SCAN", "program": "dft", "energy_above_hull_meV_per_atom": 0, "magnetic_order": "none"}, "run_times": {"this_property": ["r²SCAN relaxation in a fixed cell for the elastic constants, 9 runs (20 atoms, 75 k-points): from 12 s (1 step) to 48 s (7 steps) on 16 vCPUs (AMD EPYC), summing to 4.3 min."]}}